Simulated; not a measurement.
{"material": "amorphous La₀.₉Ti₀.₁O₁.₅₅ on SiGe", "family": "amorphous insulators on silicon, germanium and other cubic channels", "design": {"channel": "SiGe", "host": "La", "guest": "Ti", "share": 0.1, "nitrogen": 0}, "what": "one periodic stack of partly crystallised La₀.₉Ti₀.₁O₁.₅₅ and SiGe(001), with two interfaces", "formula": "La38Ti4Ge44O81Si44", "method": "A stack is periodic, with two abrupt interfaces on SiGe(001), and has no native oxide, interlayer, hydrogen or fixed charge. The insulator has just enough extra anions to take the electrons of the faces' cut bonds. The channel is an unstrained, ordered cell of eight atoms, and not a random alloy. The insulator was melted and quenched between the faces by the learned potential PET-MAD, with every mass set to 25 u, under restraints that keep the channel whole, its back bonds free of anions, the anions apart and the film unpolarised. Then r²SCAN relaxed it for up to about eight steps at one k-point, with the channel's inner planes held, and lined up the two sides by the potentials at their atoms. The insulator's edges are medians over 6 cells of the glass alone, which PET-MAD quenched and r²SCAN relaxed. They are from PBE0 with 1/ε∞ of exact exchange, in one snapshot of PET-MAD's zero-point and 300 K vibrations. The channel's edges are HSE06's at r²SCAN's lattice, with the valence edge raised as spin–orbit coupling raises r²SCAN's. The code is our DFT code, but for the channel's lattice and spin–orbit shift and the glass's ε∞, which are VASP's.", "check_against_measurements": {"summary": "This method failed its check, against internal photoemission from one group on 12 channels and photoemission from seven groups on silicon. Between channels, a change in the insulator's conduction edge over the channel's valence edge was 0.68 eV off (root mean square), where 0.5 was allowed and predicting no change gives 0.70. A change of insulator was 0.69 eV off for electrons, against 0.64, and 0.87 for holes, against 0.92. Without silica, both were about twice as far off as predicting no change. Against internal photoemission, the conduction edges of insulators other than silica lay 0.5 eV too low on silicon, on average, and 0.5 eV too high on germanium. Barriers for holes were 0.7 eV too high on average, and Al₂O₃'s and HfO₂'s on silicon 0.9 to 2.3 eV too high. Nine of the alloy channels weren't compared, SiGe among them. The channel's gap, which the barrier for electrons subtracts, is unchecked, as are the density, the permittivity and the bonds.", "properties": {}}, "caveats": ["The potential feels no long-range field, and it sets where the ions near the interface end up, and so the interface's dipole. Melting eight pairs again in r²SCAN moved their mean barriers by up to 0.7 eV, and the standard errors leave that out.", "A stack has a gap if r²SCAN gives it over 0.3 eV at its one k-point. The others are averaged in, and the mean is unsound if they are the majority.", "By our own rule, a cell is partly crystallised if its cations' strongest Bragg peak is over half a perfect crystal's. Glassy ones have 0.15 to 0.4 of it, and some lie between.", "The hybrid's gaps of these glasses can miss those of real films by about 2 eV either way. Silica's is 9.9 eV against a measured 8.9 (Afanas'ev and Stesmans, 2000)."], "this_stack": {"electron_barrier_ev": 2.543, "hole_barrier_ev": 1.688, "r2scan_gap_at_one_k_point_ev": 0.42}, "mean_of_all_stacks": {"electron_barrier_ev": 2.375, "hole_barrier_ev": 1.857, "percent_with_a_gap": 90.0}, "partly_crystallised": true, "strongest_bragg_peak_of_the_cations": 0.51, "mean_atom_of_the_channel_faces": {"bonds_to_insulator_anions": 1.938, "bonds_to_insulator_cations": 0.0, "bonds_along_the_face": 0.0, "share_with_under_four_bonds": 0.062}, "largest_force_left_ev_angstrom": 0.697, "quench_ps": 14.1, "structure_from_learned_potential": {"lattice_angstrom": [[11.106, 0.0, 0.0], [0.0, 11.106, 0.0], [0.0, 0.0, 32.338]], "sites_fractional": [["Si", 0.0198, 0.0276, 0.43], ["Ge", 0.2373, 0.2455, 0.4387], ["Si", 0.0167, 0.5148, 0.4331], ["Ge", 0.2114, 0.7419, 0.4282], ["Si", 0.5163, 0.0057, 0.431], ["Ge", 0.732, 0.2267, 0.4257], ["Si", 0.5269, 0.5228, 0.435], ["Ge", 0.7336, 0.7503, 0.4265], ["Si", 0.1229, 0.3726, 0.3895], ["Ge", 0.3721, 0.1267, 0.3918], ["Si", 0.1113, 0.8829, 0.3839], ["Ge", 0.3767, 0.6255, 0.3919], ["Si", 0.6163, 0.3792, 0.3883], ["Ge", 0.8833, 0.1259, 0.384], ["Si", 0.6137, 0.8775, 0.3829], ["Ge", 0.8821, 0.6251, 0.3885], ["Si", 0.0051, 0.2546, 0.3433], ["Ge", 0.25, 0.0023, 0.3446], ["Si", 0.9982, 0.75, 0.3429], ["Ge", 0.248, 0.4998, 0.3463], ["Si", 0.4983, 0.2481, 0.3456], ["Ge", 0.7484, 0.0, 0.3429], ["Si", 0.4965, 0.7454, 0.3438], ["Ge", 0.7483, 0.5008, 0.3453], ["Si", 0.1223, 0.125, 0.3005], ["Ge", 0.3778, 0.375, 0.3005], ["Si", 0.1223, 0.625, 0.3005], ["Ge", 0.3778, 0.875, 0.3005], ["Si", 0.6223, 0.125, 0.3005], ["Ge", 0.8778, 0.375, 0.3005], ["Si", 0.6223, 0.625, 0.3005], ["Ge", 0.8778, 0.875, 0.3005], ["Si", 0.0027, 0.0, 0.2576], ["Ge", 0.2472, 0.25, 0.2576], ["Si", 0.0027, 0.5, 0.2576], ["Ge", 0.2472, 0.75, 0.2576], ["Si", 0.5027, 0.0, 0.2576], ["Ge", 0.7472, 0.25, 0.2576], ["Si", 0.5027, 0.5, 0.2576], ["Ge", 0.7472, 0.75, 0.2576], ["Si", 0.1223, 0.375, 0.2146], ["Ge", 0.3778, 0.125, 0.2146], ["Si", 0.1223, 0.875, 0.2146], ["Ge", 0.3778, 0.625, 0.2146], ["Si", 0.6223, 0.375, 0.2146], ["Ge", 0.8778, 0.125, 0.2146], ["Si", 0.6223, 0.875, 0.2146], ["Ge", 0.8778, 0.625, 0.2146], ["Si", 0.0027, 0.25, 0.1717], ["Ge", 0.2472, 0.0, 0.1717], ["Si", 0.0027, 0.75, 0.1717], ["Ge", 0.2472, 0.5, 0.1717], ["Si", 0.5027, 0.25, 0.1717], ["Ge", 0.7472, 0.0, 0.1717], ["Si", 0.5027, 0.75, 0.1717], ["Ge", 0.7472, 0.5, 0.1717], ["Si", 0.1223, 0.125, 0.1288], ["Ge", 0.3778, 0.375, 0.1288], ["Si", 0.1223, 0.625, 0.1288], ["Ge", 0.3778, 0.875, 0.1288], ["Si", 0.6223, 0.125, 0.1288], ["Ge", 0.8778, 0.375, 0.1288], ["Si", 0.6223, 0.625, 0.1288], ["Ge", 0.8778, 0.875, 0.1288], ["Si", 0.0056, 0.0016, 0.0857], ["Ge", 0.2524, 0.2436, 0.0849], ["Si", 0.0071, 0.496, 0.0838], ["Ge", 0.2508, 0.7483, 0.0837], ["Si", 0.503, 0.0006, 0.0839], ["Ge", 0.7494, 0.2492, 0.0839], ["Si", 0.504, 0.5012, 0.0857], ["Ge", 0.7527, 0.7445, 0.0843], ["Si", 0.1267, 0.3638, 0.0414], ["Ge", 0.384, 0.1268, 0.0378], ["Si", 0.1308, 0.8834, 0.0421], ["Ge", 0.3847, 0.6232, 0.0402], ["Si", 0.6238, 0.3797, 0.042], ["Ge", 0.8913, 0.1324, 0.0414], ["Si", 0.6248, 0.8726, 0.0423], ["Ge", 0.8895, 0.6226, 0.0387], ["Si", 0.0271, 0.2334, 0.9935], ["Ge", 0.2354, 0.0194, 0.992], ["Si", 0.9998, 0.7752, 1.0], ["Ge", 0.2691, 0.4734, 0.9994], ["Si", 0.4934, 0.2751, 0.9974], ["Ge", 0.7747, 0.9851, 0.0028], ["Si", 0.5275, 0.732, 0.9981], ["Ge", 0.7372, 0.5129, 0.9955], ["O", 0.629, 0.1006, 0.4403], ["O", 0.8008, 0.4925, 0.7205], ["O", 0.9644, 0.7014, 0.6729], ["La", 0.0338, 0.8694, 0.5276], ["O", 0.0596, 0.9111, 0.8579], ["O", 0.1337, 0.599, 0.8714], ["La", 0.0024, 0.5541, 0.5409], ["La", 0.5198, 0.2378, 0.7982], ["O", 0.9207, 0.4024, 0.8722], ["La", 0.1148, 0.1976, 0.534], ["Ti", 0.5453, 0.9328, 0.61], ["O", 0.8879, 0.8689, 0.9881], ["La", 0.2356, 0.0892, 0.8685], ["La", 0.1829, 0.3649, 0.6274], ["O", 0.4752, 0.7848, 0.955], ["O", 0.3478, 0.252, 0.7467], ["O", 0.3628, 0.0698, 0.8094], ["La", 0.796, 0.2496, 0.9082], ["La", 0.498, 0.2235, 0.5992], ["La", 0.4313, 0.3411, 0.8996], ["O", 0.3832, 0.3239, 0.667], ["O", 0.8981, 0.9887, 0.6615], ["O", 0.4505, 0.6719, 0.5456], ["La", 0.9236, 0.8993, 0.9126], ["O", 0.7866, 0.565, 0.542], ["La", 0.6487, 0.6541, 0.7253], ["O", 0.1137, 0.4029, 0.6986], ["O", 0.0756, 0.1885, 0.6061], ["O", 0.7542, 0.8154, 0.4762], ["Ti", 0.7064, 0.348, 0.7247], ["O", 0.3015, 0.5329, 0.609], ["La", 0.9867, 0.539, 0.9223], ["O", 0.2107, 0.9133, 0.7621], ["La", 0.2334, 0.0438, 0.6202], ["O", 0.9169, 0.0531, 0.5482], ["O", 0.6559, 0.6058, 0.8314], ["O", 0.1555, 0.1066, 0.7126], ["O", 0.8474, 0.3465, 0.5851], ["O", 0.536, 0.4221, 0.5728], ["O", 0.1733, 0.711, 0.5503], ["O", 0.4464, 0.5665, 0.8932], ["O", 0.6732, 0.1714, 0.5566], ["O", 0.7677, 0.4783, 0.9431], ["O", 0.9442, 0.9685, 0.4666], ["O", 0.0342, 0.512, 0.6123], ["La", 0.5013, 0.9068, 0.8159], ["La", 0.8523, 0.1463, 0.611], ["La", 0.7196, 0.0352, 0.7113], ["O", 0.3873, 0.3679, 0.9793], ["O", 0.7434, 0.0238, 0.9505], ["O", 0.116, 0.1255, 0.9759], ["La", 0.1407, 0.692, 0.6259], ["O", 0.6506, 0.8463, 0.576], ["La", 0.7466, 0.037, 0.5075], ["O", 0.7761, 0.2762, 0.767], ["O", 0.1866, 0.9945, 0.5497], ["O", 0.4401, 0.0025, 0.5749], ["O", 0.6596, 0.3141, 0.8553], ["O", 0.413, 0.0947, 0.6505], ["O", 0.4849, 0.9384, 0.4735], ["O", 0.2159, 0.6529, 0.7], ["La", 0.7934, 0.4441, 0.8181], ["La", 0.6486, 0.6948, 0.5233], ["O", 0.9968, 0.4254, 0.7835], ["O", 0.0592, 0.7447, 0.9554], ["La", 0.8144, 0.8063, 0.6342], ["O", 0.4591, 0.818, 0.6379], ["O", 0.3425, 0.7723, 0.8493], ["O", 0.668, 0.007, 0.7869], ["O", 0.5806, 0.2103, 0.7162], ["La", 0.8502, 0.4746, 0.6433], ["O", 0.9114, 0.0493, 0.7494], ["La", 0.3601, 0.8132, 0.7073], ["O", 0.9506, 0.4655, 0.4732], ["La", 0.7156, 0.3692, 0.5315], ["O", 0.5593, 0.2248, 0.9561], ["O", 0.7073, 0.8353, 0.7013], ["O", 0.7828, 0.2368, 0.4772], ["Ti", 0.2551, 0.0787, 0.7606], ["O", 0.9846, 0.771, 0.7696], ["O", 0.4675, 0.6124, 0.6921], ["La", 0.2918, 0.6961, 0.9161], ["O", 0.2095, 0.5249, 0.9524], ["O", 0.6275, 0.6296, 0.4451], ["O", 0.2374, 0.5588, 0.7845], ["O", 0.1156, 0.1256, 0.4497], ["O", 0.4865, 0.7506, 0.7667], ["La", 0.5254, 0.0011, 0.9311], ["O", 0.8578, 0.7105, 0.8985], ["La", 0.1559, 0.4091, 0.8313], ["La", 0.3318, 0.4698, 0.7202], ["O", 0.9508, 0.7619, 0.5811], ["O", 0.3995, 0.0296, 0.7279], ["O", 0.9608, 0.3036, 0.9569], ["O", 0.633, 0.6378, 0.9826], ["O", 0.2198, 0.8295, 0.4729], ["O", 0.2897, 0.9756, 0.9426], ["O", 0.1903, 0.8795, 0.6582], ["La", 0.1457, 0.7615, 0.8172], ["O", 0.6545, 0.0329, 0.6349], ["O", 0.1432, 0.4015, 0.5401], ["O", 0.862, 0.0804, 0.8722], ["O", 0.6998, 0.6167, 0.6457], ["O", 0.1143, 0.6196, 0.4477], ["O", 0.5777, 0.4323, 0.7526], ["La", 0.349, 0.8529, 0.527], ["O", 0.4906, 0.4674, 0.4789], ["O", 0.2348, 0.2816, 0.884], ["O", 0.7886, 0.2826, 0.6766], ["O", 0.3096, 0.2518, 0.574], ["O", 0.1454, 0.1765, 0.7953], ["O", 0.6036, 0.8729, 0.8798], ["La", 0.3452, 0.4757, 0.5383], ["La", 0.6517, 0.6724, 0.9005], ["La", 0.8621, 0.9769, 0.8117], ["O", 0.445, 0.1237, 0.8838], ["La", 0.0373, 0.91, 0.7118], ["O", 0.4017, 0.3817, 0.8278], ["La", 0.4992, 0.6055, 0.6207], ["La", 0.0324, 0.5848, 0.7319], ["Ti", 0.4244, 0.1833, 0.7004], ["La", 0.0137, 0.2467, 0.7408], ["La", 0.4452, 0.5868, 0.8188]]}, "structure_after_r2scan": {"lattice_angstrom": [[11.106, 0.0, 0.0], [0.0, 11.106, 0.0], [0.0, 0.0, 32.338]], "sites_fractional": [["Si", 0.0211, 0.0239, 0.432], ["Ge", 0.2352, 0.2441, 0.4421], ["Si", 0.0218, 0.5129, 0.4325], ["Ge", 0.2134, 0.7452, 0.4283], ["Si", 0.5156, 0.0061, 0.4309], ["Ge", 0.7304, 0.2288, 0.4279], ["Si", 0.5246, 0.5221, 0.4359], ["Ge", 0.7321, 0.7491, 0.4288], ["Si", 0.1258, 0.369, 0.3881], ["Ge", 0.3689, 0.1292, 0.3906], ["Si", 0.1127, 0.8843, 0.3839], ["Ge", 0.3772, 0.6271, 0.3919], ["Si", 0.6163, 0.379, 0.3888], ["Ge", 0.8831, 0.1269, 0.3861], ["Si", 0.6167, 0.877, 0.3829], ["Ge", 0.8805, 0.6257, 0.3885], ["Si", 0.0042, 0.2532, 0.3438], ["Ge", 0.2501, 0.0025, 0.3444], ["Si", 0.9989, 0.7505, 0.3436], ["Ge", 0.2482, 0.5002, 0.3464], ["Si", 0.4986, 0.2481, 0.346], ["Ge", 0.7501, 0.0013, 0.3438], ["Si", 0.4976, 0.7458, 0.3442], ["Ge", 0.7475, 0.5, 0.3456], ["Si", 0.1223, 0.125, 0.3005], ["Ge", 0.3778, 0.375, 0.3005], ["Si", 0.1223, 0.625, 0.3005], ["Ge", 0.3778, 0.875, 0.3005], ["Si", 0.6223, 0.125, 0.3005], ["Ge", 0.8778, 0.375, 0.3005], ["Si", 0.6223, 0.625, 0.3005], ["Ge", 0.8778, 0.875, 0.3005], ["Si", 0.0027, 0.0, 0.2576], ["Ge", 0.2472, 0.25, 0.2576], ["Si", 0.0027, 0.5, 0.2576], ["Ge", 0.2472, 0.75, 0.2576], ["Si", 0.5027, 0.0, 0.2576], ["Ge", 0.7472, 0.25, 0.2576], ["Si", 0.5027, 0.5, 0.2576], ["Ge", 0.7472, 0.75, 0.2576], ["Si", 0.1223, 0.375, 0.2146], ["Ge", 0.3778, 0.125, 0.2146], ["Si", 0.1223, 0.875, 0.2146], ["Ge", 0.3778, 0.625, 0.2146], ["Si", 0.6223, 0.375, 0.2146], ["Ge", 0.8778, 0.125, 0.2146], ["Si", 0.6223, 0.875, 0.2146], ["Ge", 0.8778, 0.625, 0.2146], ["Si", 0.0027, 0.25, 0.1717], ["Ge", 0.2472, 0.0, 0.1717], ["Si", 0.0027, 0.75, 0.1717], ["Ge", 0.2472, 0.5, 0.1717], ["Si", 0.5027, 0.25, 0.1717], ["Ge", 0.7472, 0.0, 0.1717], ["Si", 0.5027, 0.75, 0.1717], ["Ge", 0.7472, 0.5, 0.1717], ["Si", 0.1223, 0.125, 0.1288], ["Ge", 0.3778, 0.375, 0.1288], ["Si", 0.1223, 0.625, 0.1288], ["Ge", 0.3778, 0.875, 0.1288], ["Si", 0.6223, 0.125, 0.1288], ["Ge", 0.8778, 0.375, 0.1288], ["Si", 0.6223, 0.625, 0.1288], ["Ge", 0.8778, 0.875, 0.1288], ["Si", 0.0039, 0.0019, 0.0861], ["Ge", 0.2524, 0.2432, 0.0864], ["Si", 0.0046, 0.4975, 0.085], ["Ge", 0.2499, 0.7493, 0.0847], ["Si", 0.5026, 0.9992, 0.085], ["Ge", 0.7489, 0.2491, 0.085], ["Si", 0.5024, 0.5015, 0.0863], ["Ge", 0.7517, 0.7442, 0.085], ["Si", 0.1241, 0.3643, 0.0448], ["Ge", 0.3821, 0.124, 0.0402], ["Si", 0.1286, 0.8819, 0.043], ["Ge", 0.381, 0.6239, 0.0413], ["Si", 0.6218, 0.3769, 0.0435], ["Ge", 0.8861, 0.1306, 0.0421], ["Si", 0.622, 0.8703, 0.0434], ["Ge", 0.8858, 0.6217, 0.0396], ["Si", 0.0255, 0.2359, 0.9973], ["Ge", 0.2334, 0.0198, 0.9944], ["Si", 0.9952, 0.7746, 0.0018], ["Ge", 0.2643, 0.4717, 0.0029], ["Si", 0.4891, 0.2713, 0.0002], ["Ge", 0.7692, 0.9825, 0.004], ["Si", 0.523, 0.7311, 0.9992], ["Ge", 0.7311, 0.5122, 0.998], ["O", 0.6238, 0.1043, 0.439], ["O", 0.7883, 0.4542, 0.7265], ["O", 0.9477, 0.6764, 0.6767], ["La", 0.0183, 0.8306, 0.529], ["O", 0.0776, 0.8909, 0.8679], ["O", 0.129, 0.579, 0.874], ["La", 0.9612, 0.5066, 0.5479], ["La", 0.5027, 0.2047, 0.8041], ["O", 0.9101, 0.3949, 0.8746], ["La", 0.1012, 0.1605, 0.5416], ["Ti", 0.5229, 0.9064, 0.6168], ["O", 0.8871, 0.8715, 0.9898], ["La", 0.2163, 0.0674, 0.8673], ["La", 0.1708, 0.3419, 0.6274], ["O", 0.4685, 0.7816, 0.9564], ["O", 0.3378, 0.2128, 0.7485], ["O", 0.3474, 0.0337, 0.8108], ["La", 0.7872, 0.2478, 0.9138], ["La", 0.469, 0.1939, 0.6002], ["La", 0.3962, 0.3262, 0.9042], ["O", 0.3641, 0.2778, 0.6672], ["O", 0.8852, 0.9625, 0.6635], ["O", 0.4239, 0.6745, 0.5428], ["La", 0.9207, 0.8863, 0.9124], ["O", 0.7497, 0.5467, 0.5357], ["La", 0.6359, 0.6184, 0.7259], ["O", 0.1077, 0.3592, 0.7006], ["O", 0.0446, 0.1663, 0.6119], ["O", 0.751, 0.812, 0.4785], ["Ti", 0.6969, 0.308, 0.7302], ["O", 0.2832, 0.5188, 0.6083], ["La", 0.9795, 0.5293, 0.9239], ["O", 0.198, 0.8774, 0.764], ["La", 0.1985, 0.0226, 0.6353], ["O", 0.9002, 0.0215, 0.552], ["O", 0.6457, 0.5808, 0.8343], ["O", 0.1479, 0.0698, 0.7116], ["O", 0.8224, 0.3423, 0.5861], ["O", 0.503, 0.4013, 0.5757], ["O", 0.1433, 0.6482, 0.5445], ["O", 0.4369, 0.5464, 0.8965], ["O", 0.662, 0.1521, 0.5585], ["O", 0.7593, 0.471, 0.9466], ["O", 0.9489, 0.9656, 0.4694], ["O", 0.018, 0.4847, 0.6197], ["La", 0.4846, 0.8742, 0.8136], ["La", 0.8318, 0.1239, 0.6135], ["La", 0.7076, 0.0061, 0.7116], ["O", 0.3809, 0.3644, 0.9851], ["O", 0.7297, 0.0217, 0.9532], ["O", 0.1166, 0.1297, 0.9812], ["La", 0.1216, 0.667, 0.627], ["O", 0.6212, 0.791, 0.5888], ["La", 0.7446, 0.0342, 0.5078], ["O", 0.7708, 0.231, 0.7714], ["O", 0.1668, 0.9448, 0.5606], ["O", 0.456, 0.9807, 0.5728], ["O", 0.669, 0.2801, 0.8558], ["O", 0.4099, 0.0488, 0.6511], ["O", 0.4821, 0.9406, 0.4732], ["O", 0.2025, 0.6073, 0.6979], ["La", 0.7827, 0.4192, 0.8177], ["La", 0.6269, 0.6913, 0.5237], ["O", 0.9854, 0.3845, 0.7846], ["O", 0.0546, 0.7366, 0.9583], ["La", 0.7967, 0.7799, 0.6366], ["O", 0.4251, 0.791, 0.6409], ["O", 0.3373, 0.7458, 0.8501], ["O", 0.6307, 0.0145, 0.7912], ["O", 0.5693, 0.1819, 0.7167], ["La", 0.8353, 0.4427, 0.6498], ["O", 0.8932, 0.0148, 0.7521], ["La", 0.3391, 0.7706, 0.7093], ["O", 0.9596, 0.4653, 0.4729], ["La", 0.6696, 0.3558, 0.5349], ["O", 0.5472, 0.2197, 0.9581], ["O", 0.6976, 0.8047, 0.7058], ["O", 0.773, 0.2377, 0.4799], ["Ti", 0.2431, 0.0416, 0.7617], ["O", 0.9868, 0.7161, 0.7712], ["O", 0.4553, 0.5718, 0.6925], ["La", 0.2869, 0.6816, 0.9166], ["O", 0.2045, 0.5141, 0.9554], ["O", 0.6233, 0.631, 0.4435], ["O", 0.225, 0.5287, 0.7848], ["O", 0.1189, 0.1215, 0.4502], ["O", 0.4742, 0.7132, 0.7672], ["La", 0.5187, 0.9949, 0.9277], ["O", 0.8504, 0.698, 0.9017], ["La", 0.1371, 0.3879, 0.8334], ["La", 0.3182, 0.4303, 0.7209], ["O", 0.9308, 0.7245, 0.5811], ["O", 0.3893, 0.9907, 0.7295], ["O", 0.9584, 0.3091, 0.9618], ["O", 0.6289, 0.6366, 0.9851], ["O", 0.2089, 0.8238, 0.4749], ["O", 0.2884, 0.9789, 0.9456], ["O", 0.1669, 0.8436, 0.6647], ["La", 0.1337, 0.7378, 0.8199], ["O", 0.6494, 0.9934, 0.6381], ["O", 0.1233, 0.3658, 0.5475], ["O", 0.8704, 0.0801, 0.8812], ["O", 0.6863, 0.5843, 0.6509], ["O", 0.1231, 0.6155, 0.4416], ["O", 0.5736, 0.3936, 0.7604], ["La", 0.343, 0.8621, 0.5286], ["O", 0.4867, 0.4711, 0.4801], ["O", 0.2057, 0.2608, 0.8875], ["O", 0.7835, 0.2459, 0.6818], ["O", 0.2758, 0.1889, 0.5815], ["O", 0.1302, 0.1332, 0.7957], ["O", 0.5986, 0.8615, 0.8785], ["La", 0.2962, 0.5032, 0.5363], ["La", 0.6445, 0.6591, 0.8999], ["La", 0.8168, 0.0289, 0.8163], ["O", 0.4353, 0.1203, 0.882], ["La", 0.0111, 0.8671, 0.7171], ["O", 0.3816, 0.3565, 0.8328], ["La", 0.4883, 0.5866, 0.6208], ["La", 0.0239, 0.5451, 0.7328], ["Ti", 0.4148, 0.1441, 0.7024], ["La", 0.0045, 0.2106, 0.7395], ["La", 0.4339, 0.5559, 0.8205]]}, "definitions": "The barrier for holes is the channel's valence edge less the insulator's, and that for electrons is the insulator's conduction edge less the channel's. By our own rule, the glass's valence edge passes over one filled level for every 20 anions, which in oxides usually puts it 0.2 to 0.7 eV under the highest, and with nitrogen can put it further. Its conduction edge passes over up to as many empty levels that are spread over fewer than ten atoms.", "run_times": ["r²SCAN and HSE06 on the channel's crystal in our DFT code (8 atoms): 40 s on 16 vCPUs (AMD EPYC).", "melt, quench and vibrations of the glass with PET-MAD, 6 runs (92 atoms): 1,781 to 1,910 s each on 4 vCPUs (AMD EPYC).", "r²SCAN relaxation of the glass in our DFT code, 6 runs (92 atoms): 167 to 620 s each on 16 vCPUs (AMD EPYC).", "levels of the glass in our DFT code, once with HSE06 and twice with dielectric-dependent PBE0, 6 runs (92 atoms): 241 to 458 s each on 16 vCPUs (AMD EPYC, Intel Xeon).", "melt and quench of the insulator on the channel with PET-MAD, 10 runs (211 atoms): 438 to 1,113 s each on 16 vCPUs (AMD EPYC, Intel Xeon).", "r²SCAN relaxation of the stack in our DFT code, 10 runs (211 atoms): 295 to 968 s each on 16 vCPUs (Intel Xeon)."]}